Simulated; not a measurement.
{"formula": "C13H13N", "space_group": "P2_1", "property": "band gap", "method": {"name": "HSE06, without phonons or spin–orbit coupling, but for the values that name the coupling", "program": "dft", "known_error": "In our tests on crystals of molecules or rare-gas atoms, HSE06's gap was 2 to 4.6 eV narrower than our G₀W₀'s and 3.8 narrower than one measured band gap, though 0.3 above one edge of absorption."}, "notes": ["Coordinates of k are in the reciprocal axes of the conventional cell."], "values": {"band_gap_eV": 4.05, "gap_type": "indirect", "valence_top_at": "zone-boundary point k = (0.5, 0, −0.5)", "conduction_bottom_at": "zone-boundary point k = (0, 0, 0.5)", "least_direct_gap_eV": 4.11, "least_direct_gap_at": "zone-boundary point k = (0, 0, 0.5)", "band_gap_with_spin_orbit_eV": 4.05}, "structure": {"cell": {"a": 8.231, "b": 6.277, "c": 8.955, "beta": 100.76}, "sites": [["C", "2a", 0.0121, 0, 0.3917], ["C", "2a", 0.0377, 0.7738, 0.813], ["C", "2a", 0.0679, 0.3258, 0.7159], ["C", "2a", 0.0935, 0.164, 0.3041], ["C", "2a", 0.1493, 0.621, 0.9126], ["C", "2a", 0.1691, 0.4088, 0.8618], ["C", "2a", 0.2816, 0.2798, 0.9522], ["C", "2a", 0.3378, 0.5681, 0.1346], ["C", "2a", 0.3711, 0.3563, 0.0913], ["C", "2a", 0.421, 0.646, 0.2766], ["C", "2a", 0.4321, 0.812, 0.6744], ["C", "2a", 0.4663, 0.0205, 0.63], ["C", "2a", 0.488, 0.2313, 0.189], ["H", "2a", 0.0156, 0.3834, 0.1147], ["H", "2a", 0.0303, 0.7249, 0.2545], ["H", "2a", 0.0809, 0.5781, 0.554], ["H", "2a", 0.1023, 0.9289, 0.4833], ["H", "2a", 0.1165, 0.8709, 0.7535], ["H", "2a", 0.1454, 0.2219, 0.6605], ["H", "2a", 0.1625, 0.283, 0.38], ["H", "2a", 0.182, 0.0832, 0.2461], ["H", "2a", 0.3017, 0.1169, 0.9187], ["H", "2a", 0.3437, 0.7143, 0.5992], ["H", "2a", 0.3938, 0.807, 0.3087], ["H", "2a", 0.4034, 0.0822, 0.5213], ["H", "2a", 0.4883, 0.5704, 0.8456], ["N", "2a", 0.229, 0.6967, 0.0437]], "relaxed_in": "r²SCAN+rVV10", "starting_structure": "a measured one from the Crystallography Open Database"}, "ground_state": {"method": "r²SCAN+rVV10", "program": "dft", "energy_above_hull_meV_per_atom": 121, "band_gap_eV": 3.34, "magnetic_order": "none"}, "notes_on_the_results": {"notes": ["Spin–orbit coupling doesn't change the gap in r²SCAN on this structure, and so is taken not to change HSE06's.", "The remaining notes are on the crystal's structure and ground state.", "Its volume ends 9% smaller than in the measured structure from which it began. The calculation leaves out thermal and zero-point expansion."]}, "run_times": {"this_property": ["HSE06 single point with band energies (54 atoms, 12 k-points, bands at 8 k-points): 37 s on 16 vCPUs (AMD EPYC).", "r²SCAN single point, 2 runs (54 atoms): 10 s (24 k-points) and 18 s (90 k-points) on 16 vCPUs (AMD EPYC).", "r²SCAN single point with band energies, 3 runs (54 atoms, 24 k-points): from 11 s (bands at 15 k-points) to 24 s (bands at 74 k-points) on 16 vCPUs (AMD EPYC), summing to 53 s.", "r²SCAN+SOC single point with band energies (54 atoms, 24 k-points, with a search for the band edges over many further k-points): 81 s on 16 vCPUs (AMD EPYC).", "Together these used 53 vCPU-minutes.", "Of these, the runs added for a study of the band edges with spin–orbit coupling (methods run: r²SCAN, r²SCAN+SOC) used 43 vCPU-minutes.", "A calculation may also rest on runs that weren't added for it."]}}